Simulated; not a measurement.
{"material": "amorphous SiO₂/largely crystalline HfO₂ with an oxide layer of 75% Dy and 25% Sr", "family": "dipole layers between amorphous silica and largely crystalline hafnia", "design": {"dopant": "Dy", "codopant": "Sr", "share": 25}, "added_cations_1e14_per_cm2": {"Dy": 5.44, "Sr": 1.81}, "method": "Learned potentials made this structure. NEP89 quenched the two films, and PET-MAD relaxed them, and then, with every mass set to 25 u, melted the middle of the stack at 5000 K, held it at 3200 K for 4.5 ps, cooled it to 1400 K in 9 ps and then to 100 K, and relaxed it. r²SCAN in our DFT code at 500 eV (PAW, Γ point, dipole correction) then relaxed it for up to 12 steps, towards 0.12 eV/Å. Atoms tagged 0 stayed where the potentials put them, and those tagged 2 moved as one body. The undoped stacks' and crystalline oxides' values were calculated beforehand in our DFT code, with the same PAW files. A threshold shift is the vacuum step of a blank, which is the same stack with a layer of HfO₂, less this stack's. The learned potential is poor for open 4f shells, so it melted Y in place of Dy, and only the DFT relaxation tells the two apart. There Dy is trivalent, with its 4f electrons held in the core, so their levels are left out of the gap.", "check_against_measurements": "This method missed its check: for six elements, differences between mean shifts were 0.32 V off, where 0.25 was allowed and predicting no change gives 0.44. That supports a large change's direction, and not its size. The other quantities are unchecked. Measured with Dy alone, in other stacks: about −0.25 V from a 1 nm cap, of which an unknown share reached the interface (Van Elshocht et al., Journal of Vacuum Science and Technology B 27, 209, 2009). Measured with Sr alone, in other stacks: the most negative of five caps of unknown dose (Kirsch et al., Applied Physics Letters, 2008), whose shifts were 0.25 to 0.6 V in size (Sivasubramani et al., VLSI Symposium 2007).", "limits": "There is no silicon channel, gate metal or fixed charge, and the layer was put at the interface by hand. The potentials have no explicit long-range electrostatics. PET-MAD's energies favour large dipoles more than r²SCAN's do, so it probably exaggerates differences between layers. The slab's free faces can set its gap. The melt's height is fixed by an assumed volume for each oxide, which the added thickness mostly repeats.", "note": "This is one small glass. Its step scatters from glass to glass by 0.6 to 1.2 V, depending on the layer, so only the mean of many is a prediction. A state's shares are as our DFT code divides it among the atoms, and another division would give other shares.", "caution": "Some of these results are doubtful; see the notes after them.", "zero_of_the_shifts": "The blank only adds HfO₂ to HfO₂, which should shift nothing, yet its vacuum step lies 0.26 ± 0.05 V from that of the stack with no layer, for an unknown cause. So the zero of these shifts is unsure by about that much, and those from the blank were mostly more negative than the measured ones.", "threshold_shift_of_all_cells_V": {"mean": -0.654, "standard_error": 0.077, "cells": 128, "mean_from_the_stack_with_no_layer": -0.39}, "r2SCAN": {"vacuum_step_hafnia_less_silica_eV": -0.15, "slab_gap_eV": 3.926, "highest_filled_state_shares": {"O": 0.94, "Si": 0.0, "Hf": 0.05, "Sr": 0.0, "Dy": 0.0}, "lowest_empty_state_shares": {"O": 0.65, "Si": 0.21, "Hf": 0.04, "Sr": 0.06, "Dy": 0.04}, "threshold_shift_V": -1.476, "largest_force_left_eV_per_angstrom": 0.089, "dopants": {"Dy": {"effective_coordination_number": 5.59, "oxygen_bond_angstrom": 2.283, "share_of_its_oxygens_on_Si": 0.55, "share_of_its_oxygens_on_Hf": 0.59}, "Sr": {"effective_coordination_number": 5.38, "oxygen_bond_angstrom": 2.554, "share_of_its_oxygens_on_Si": 0.5, "share_of_its_oxygens_on_Hf": 0.5}}, "Si_O_Si_bridges": 40, "oxygens_on_one_Si": 16, "O_O_bonds": 0}, "structure_from_the_learned_potentials": {"cell_angstrom": [10.5, 10.5, 29.0], "elements": "O Si O O O O O O O O O O O Si Si Si O O Si Si O O O O Si Si O Si Si O Si O Si O O O O Si O Si Si O O O Si O O O O O Si O O O O O O O Si O Si O Si O O Si Si Si Si O O O O Hf O O O Hf O O O Hf O O Hf O O Hf Hf O O Hf O O O O Hf O O O O Hf Hf O Hf O Hf Hf O Hf O O O Hf O O Hf O O Hf O O O Hf Hf O Hf O O O O Hf Hf O O Hf O O O O O Hf O O O Sr Dy Dy O O O O Dy Dy Dy Dy O Sr O O O O O", "tags": "1001100011101111001100100000111001101100011111010110100111100001110011001211212221112211222111111221212222212112122211212211211122122112211122211111111111111111111", "positions_angstrom": [[5.173, 9.525, 13.3], [8.002, 7.991, 6.0], [7.133, 3.147, 7.371], [7.894, 6.537, 9.46], [1.469, 6.512, 10.572], [8.863, 3.274, 5.464], [6.727, 7.056, 5.614], [1.797, 2.548, 8.45], [9.514, 7.516, 12.331], [8.409, 1.824, 15.509], [4.994, 2.513, 15.008], [3.029, 1.208, 6.536], [9.652, 10.186, 11.994], [6.017, 9.937, 11.996], [7.97, 0.862, 16.736], [3.503, 2.229, 15.532], [7.755, 9.486, 5.339], [6.931, 1.698, 5.114], [4.461, 5.417, 11.362], [2.449, 7.707, 11.143], [6.109, 5.636, 7.746], [7.339, 0.576, 7.475], [0.632, 4.203, 9.773], [2.779, 5.827, 8.352], [5.842, 5.8, 6.159], [6.678, 1.872, 8.242], [9.803, 2.257, 7.919], [6.895, 0.259, 5.916], [4.426, 8.992, 9.477], [1.022, 9.462, 15.362], [2.4, 9.895, 16.07], [10.271, 7.116, 8.132], [10.006, 3.238, 6.601], [5.858, 7.765, 15.107], [7.802, 9.792, 16.151], [5.298, 10.439, 5.918], [5.742, 5.401, 10.366], [7.222, 2.275, 11.468], [10.113, 4.796, 7.046], [2.876, 5.554, 6.752], [8.895, 7.682, 8.79], [6.969, 2.17, 9.824], [6.927, 3.609, 12.329], [5.142, 9.881, 10.618], [8.919, 8.798, 11.56], [0.559, 1.708, 12.88], [8.03, 8.326, 7.585], [3.234, 4.586, 10.65], [1.516, 6.285, 6.167], [3.911, 6.974, 11.487], [10.134, 1.206, 11.713], [4.183, 9.732, 8.084], [7.314, 8.95, 11.796], [0.881, 2.665, 5.952], [4.234, 6.1, 6.029], [9.232, 8.712, 9.955], [3.306, 2.494, 17.11], [2.897, 8.657, 9.925], [2.015, 5.211, 9.737], [3.01, 3.944, 6.559], [10.464, 6.344, 6.708], [6.355, 4.455, 5.344], [4.367, 0.51, 7.122], [3.293, 0.593, 15.325], [0.287, 1.451, 10.238], [6.27, 6.361, 9.172], [2.219, 2.569, 6.87], [7.271, 3.165, 5.758], [0.386, 2.616, 9.158], [5.414, 7.726, 9.188], [9.401, 7.14, 5.702], [5.075, 1.674, 8.024], [7.252, 9.973, 19.54], [9.164, 10.064, 23.458], [0.714, 6.241, 16.323], [4.613, 10.079, 19.491], [5.664, 8.6, 22.064], [10.413, 3.148, 18.486], [2.164, 0.823, 21.878], [2.165, 3.349, 22.066], [7.414, 0.858, 23.833], [7.484, 7.635, 16.279], [5.58, 6.391, 18.53], [8.607, 7.2, 17.92], [7.413, 7.482, 22.354], [3.912, 6.108, 23.825], [9.148, 7.295, 15.258], [5.84, 5.035, 19.974], [2.164, 10.066, 23.459], [3.915, 8.916, 23.885], [9.162, 0.818, 21.875], [5.878, 1.235, 19.408], [3.794, 4.831, 20.25], [7.361, 5.494, 15.873], [3.505, 8.665, 15.788], [3.94, 7.544, 20.32], [4.241, 7.032, 17.115], [3.914, 0.858, 23.829], [2.164, 8.599, 22.067], [3.724, 1.844, 20.113], [5.665, 6.075, 21.872], [2.373, 6.208, 19.628], [3.914, 2.233, 22.358], [9.164, 3.344, 22.069], [5.664, 4.817, 23.454], [7.411, 3.668, 23.884], [3.912, 7.484, 22.356], [3.406, 3.392, 18.872], [7.413, 8.916, 23.881], [8.926, 6.162, 19.68], [0.184, 9.722, 19.706], [0.415, 3.665, 23.884], [1.449, 4.12, 19.224], [5.665, 10.067, 23.458], [9.166, 8.595, 22.066], [0.411, 6.106, 23.834], [9.11, 0.389, 19.869], [3.111, 5.278, 17.709], [9.167, 6.068, 21.873], [2.212, 5.002, 15.748], [2.158, 6.072, 21.875], [3.915, 3.667, 23.884], [0.089, 1.944, 20.103], [9.412, 5.318, 16.128], [0.414, 7.478, 22.359], [6.454, 1.08, 17.367], [5.797, 8.465, 19.491], [4.834, 5.232, 12.907], [0.415, 8.915, 23.886], [7.413, 6.109, 23.825], [4.193, 5.725, 15.519], [2.164, 4.816, 23.457], [7.413, 2.231, 22.359], [0.414, 6.822, 19.987], [2.113, 10.319, 17.585], [0.414, 2.23, 22.358], [5.664, 3.35, 22.064], [9.144, 1.172, 17.9], [0.426, 3.563, 16.564], [7.723, 4.694, 20.186], [5.667, 0.824, 21.877], [9.164, 4.815, 23.458], [0.412, 0.856, 23.83], [9.284, 4.712, 18.186], [9.652, 4.442, 14.306], [9.153, 5.004, 11.95], [10.397, 2.43, 14.75], [2.411, 10.301, 19.786], [8.859, 2.243, 11.615], [6.55, 0.97, 12.147], [2.038, 8.363, 12.521], [5.487, 3.322, 18.926], [4.038, 7.32, 13.81], [5.474, 9.978, 15.544], [0.497, 7.726, 14.085], [6.073, 4.261, 14.44], [5.709, 8.584, 17.461], [0.282, 8.389, 17.669], [2.078, 6.198, 14.135], [7.524, 1.917, 20.279], [2.351, 3.138, 14.814], [7.366, 7.362, 20.302], [2.634, 7.66, 18.188]]}, "structure_after_r2SCAN": {"cell_angstrom": [10.5, 10.5, 29.0], "elements": "O Si O O O O O O O O O O O Si Si Si O O Si Si O O O O Si Si O Si Si O Si O Si O O O O Si O Si Si O O O Si O O O O O Si O O O O O O O Si O Si O Si O O Si Si Si Si O O O O Hf O O O Hf O O O Hf O O Hf O O Hf Hf O O Hf O O O O Hf O O O O Hf Hf O Hf O Hf Hf O Hf O O O Hf O O Hf O O Hf O O O Hf Hf O Hf O O O O Hf Hf O O Hf O O O O O Hf O O O Sr Dy Dy O O O O Dy Dy Dy Dy O Sr O O O O O", "tags": "1001100011101111001100100000111001101100011111010110100111100001110011001211212221112211222111111221212222212112122211212211211122122112211122211111111111111111111", "positions_angstrom": [[5.1, 9.456, 13.227], [8.002, 7.991, 6.0], [7.133, 3.147, 7.371], [7.884, 6.542, 9.459], [1.421, 6.481, 10.515], [8.863, 3.274, 5.464], [6.727, 7.056, 5.614], [1.797, 2.548, 8.45], [9.45, 7.457, 12.226], [8.248, 1.701, 15.308], [4.844, 2.327, 14.803], [3.029, 1.208, 6.536], [9.571, 10.143, 11.974], [5.971, 9.882, 11.96], [7.827, 0.713, 16.516], [3.329, 2.098, 15.28], [7.755, 9.486, 5.339], [6.931, 1.698, 5.114], [4.413, 5.359, 11.282], [2.4, 7.669, 11.082], [6.109, 5.636, 7.746], [7.339, 0.576, 7.475], [0.594, 4.176, 9.745], [2.779, 5.827, 8.352], [5.842, 5.8, 6.159], [6.678, 1.872, 8.242], [9.803, 2.257, 7.919], [6.895, 0.259, 5.916], [4.394, 8.971, 9.466], [0.857, 9.299, 15.217], [2.233, 9.776, 15.891], [10.271, 7.116, 8.132], [10.006, 3.238, 6.601], [5.697, 7.627, 14.955], [7.651, 9.651, 15.94], [5.298, 10.439, 5.918], [5.729, 5.376, 10.328], [7.212, 2.203, 11.47], [10.113, 4.796, 7.046], [2.876, 5.554, 6.752], [8.895, 7.682, 8.79], [7.009, 2.134, 9.812], [6.846, 3.545, 12.273], [5.103, 9.877, 10.582], [8.856, 8.765, 11.517], [0.617, 1.557, 12.809], [8.03, 8.326, 7.585], [3.193, 4.518, 10.584], [1.516, 6.285, 6.167], [3.863, 6.916, 11.38], [10.123, 1.133, 11.679], [4.183, 9.732, 8.084], [7.248, 8.874, 11.731], [0.881, 2.665, 5.952], [4.234, 6.1, 6.029], [9.212, 8.747, 9.916], [3.112, 2.423, 16.848], [2.857, 8.636, 9.878], [1.976, 5.178, 9.709], [3.01, 3.944, 6.559], [10.464, 6.344, 6.708], [6.355, 4.455, 5.344], [4.367, 0.51, 7.122], [3.097, 0.465, 15.117], [0.223, 1.399, 10.187], [6.26, 6.366, 9.167], [2.219, 2.569, 6.87], [7.271, 3.165, 5.758], [0.378, 2.594, 9.155], [5.396, 7.718, 9.162], [9.401, 7.14, 5.702], [5.075, 1.674, 8.024], [7.104, 9.808, 19.328], [9.015, 9.869, 23.228], [0.572, 6.134, 16.098], [4.474, 9.902, 19.277], [5.515, 8.405, 21.835], [10.285, 2.948, 18.258], [2.015, 0.628, 21.648], [2.016, 3.153, 21.837], [7.266, 0.662, 23.604], [7.331, 7.507, 16.076], [5.432, 6.215, 18.324], [8.506, 6.952, 17.667], [7.264, 7.287, 22.125], [3.764, 5.913, 23.596], [8.986, 7.165, 15.053], [5.67, 4.832, 19.754], [2.016, 9.87, 23.23], [3.766, 8.721, 23.656], [9.013, 0.622, 21.645], [5.73, 1.057, 19.2], [3.632, 4.642, 20.025], [7.217, 5.362, 15.703], [3.353, 8.554, 15.637], [3.802, 7.361, 20.097], [4.078, 6.897, 16.956], [3.766, 0.663, 23.6], [2.016, 8.403, 21.837], [3.563, 1.651, 19.885], [5.516, 5.879, 21.643], [2.2, 6.028, 19.422], [3.765, 2.038, 22.129], [9.015, 3.148, 21.84], [5.515, 4.622, 23.225], [7.262, 3.472, 23.655], [3.764, 7.289, 22.126], [3.244, 3.204, 18.667], [7.264, 8.721, 23.652], [8.774, 5.959, 19.475], [0.03, 9.537, 19.511], [0.267, 3.47, 23.655], [1.284, 3.944, 19.015], [5.516, 9.871, 23.228], [9.017, 8.4, 21.837], [0.263, 5.911, 23.605], [8.965, 0.205, 19.653], [2.924, 5.149, 17.526], [9.019, 5.872, 21.644], [2.074, 4.839, 15.582], [2.01, 5.877, 21.646], [3.766, 3.472, 23.654], [-0.055, 1.758, 19.875], [9.258, 5.226, 16.0], [0.265, 7.283, 22.13], [6.308, 0.915, 17.149], [5.652, 8.29, 19.314], [4.762, 5.168, 12.82], [0.266, 8.719, 23.656], [7.265, 5.914, 23.596], [4.075, 5.566, 15.378], [2.015, 4.621, 23.228], [7.264, 2.035, 22.13], [0.254, 6.637, 19.766], [1.964, 10.22, 17.405], [0.266, 2.035, 22.129], [5.515, 3.155, 21.834], [9.008, 0.982, 17.671], [0.31, 3.438, 16.346], [7.548, 4.515, 19.977], [5.518, 0.629, 21.648], [9.015, 4.62, 23.228], [0.263, 0.66, 23.6], [9.145, 4.501, 18.001], [9.506, 4.381, 14.146], [8.904, 5.034, 11.898], [10.199, 2.377, 14.54], [2.282, 10.088, 19.592], [8.848, 2.192, 11.683], [6.548, 0.893, 12.119], [1.996, 8.28, 12.477], [5.312, 3.132, 18.685], [3.914, 7.207, 13.701], [5.306, 9.874, 15.439], [0.404, 7.541, 13.992], [5.902, 4.134, 14.371], [5.564, 8.434, 17.29], [0.126, 8.25, 17.488], [1.996, 6.036, 13.97], [7.374, 1.746, 20.046], [2.222, 3.042, 14.552], [7.25, 7.198, 20.068], [2.455, 7.53, 18.016]]}, "notes_on_the_results": {"known_limit": "Where our DFT code holds a lanthanide's 4f shell in the core, it uses pslibrary's PAW files with an added f projector. That projector was set by agreement with VASP, so a repeat in VASP isn't wholly independent. "}, "run_times": ["melt and quench of 2 cells with the learned potential PET-MAD, 64 runs (163 atoms): 3,008 to 5,317 s each on 4 vCPUs (AMD EPYC, Intel Xeon).", "r²SCAN relaxation in our DFT code, 128 runs (163 atoms): 132 to 800 s each on 16 vCPUs (AMD EPYC, Intel Xeon).", "HSE06 single point in our DFT code, 4 runs (163 atoms): 485 to 1,202 s each on 16 vCPUs (AMD EPYC, Intel Xeon)."]}